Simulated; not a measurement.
{"film": "amorphous WO₃", "guest": "Rb", "method": "Plane-wave PAW DFT in our DFT code, at Γ, in fixed periodic cells with one added atom of the guest. Many starts were proposed by a learned potential, and r²SCAN found every structure here, with a cutoff of 330 eV, coarse grids and a held total spin. Energies are single points at those structures, with a free spin and the program's search for lower electronic states, in r²SCAN, r²SCAN+rVV10 and PBEsol at 570 eV, and in HSE06 and DD-PBE0 at 510 eV. (The cutoffs are smooth, and the program's warnings quote their upper ends, 10% higher.) Another method may prefer another site, spin or path than r²SCAN's. DD-PBE0 is PBE0 with 1/ε∞ of exact exchange, here 0.29. A full shell with a wide gap was tested for a magnetic state only in r²SCAN. There is no spin–orbit coupling, and no thermal or zero-point term. A cell's highest filled and lowest empty Kohn–Sham levels are given where they lie at the guest, shifted for its images, which can put them outside the gap.", "cells": "The film is modelled by 6 periodic cells, with no surface, which were chosen from 7 for a low energy and a wide gap. First the learned potential PET-MAD-S 1.6 quenched them from the melt at a median rate of about 70 K/ps, with springs to keep hot anions from pairing. r²SCAN, in an earlier build of our DFT code, then aged each by keeping whichever of over 100 local disturbances lowered it, and r²SCAN+rVV10 relaxed it to zero stress. The cells that are wide enough to use are open ones, with large voids and many terminal O. This record uses 2 of them.", "check_against_measurements": "We found no measured energy of solution or charge level to check these against. Ten ions' bonds in silica, two silicate glasses and As₂Se₃ were a mean of 3.7% from those in X-ray absorption, and mostly too long, which missed our mark of 3%. The measured ions have compensating charges nearby, which these lack, and six are in a glass of another composition.", "known_errors": "Cells scatter by a median 0.14 eV, and in 10 trials another seed's first search moved the stablest energy by a mean of 0.15 eV (each about 6% of a typical one), and at worst by 0.65 eV. In cells four times as large, 9 energies at charge +1 moved by a mean of 0.02 eV (about 1%), 16 at +2 by 0.10 eV (2%), and 10 at higher charges by 0.25 eV (5%), and at worst by 0.53 eV. About a tenth of charged sites have a potential that is centred away from the guest, and can be further off. VASP's r²SCAN, at the same structures, differed from 21 energies of solution by a mean of 0.04 eV (1.5%). A search twice as hard found a site over 0.1 eV lower for 16 of 81 charges, and ended that much higher for 3. Real films have rarer and deeper sites, and other defects, than a few small cells do, and their density may differ.", "film_alone": {"atoms_in_a_cell": {"O": 81, "W": 27}, "density_g_per_cm3": 5.0, "gap_at_Γ_eV": {"r²SCAN": 2.71, "r²SCAN+rVV10": 2.71, "PBEsol": 2.35, "HSE06": 3.7, "DD-PBE0": 4.81}}, "definitions": "An energy of solution is that of moving one atom from its own crystal (bcc Rb, relaxed in each semilocal method on a dense mesh), or from the vacuum, to the lowest site found in a cell. Any electrons go to or from the middle of that method's gap. A real contact sets another Fermi level, and each eV higher adds the charge × 1 eV, so a negative energy needn't mean that the metal dissolves. A charge is the whole cell's, and needn't be the guest's oxidation state. Its images are corrected by Kumagai and Oba's scheme. Charges from 0 to +1 were tried. A learned potential relaxed over 100 starts in a cell, in its voids and its bonds, and at each charge r²SCAN relaxed the lowest few and some others. The guest replaces no atom, so a slow reaction with the film could end lower. A charge has values only if r²SCAN leaves no loose electron, hole or spin in the film in at least half of the cells, though the film's own bonds may take up or give a pair of electrons. A level under 0 or over the gap lies in a band. Two of the film's atoms count as bonded up to 0.33 Å over their covalent radii's sum, unless both are Si, Ge, B or P and they share two or more N, O or C neighbours. A bond is listed as broken or made only if their distance also changes by over 0.5 Å, and a metal's contacts with metals, Si or Ge aren't listed.", "stablest_charge_at_mid-gap": {"r²SCAN": "+1", "r²SCAN+rVV10": "+1", "PBEsol": "+1", "HSE06": "+1", "DD-PBE0": "+1"}, "its_mean_energy_of_solution_eV": {"from_its_crystal": {"r²SCAN": -5.25, "r²SCAN+rVV10": -5.27, "PBEsol": -4.81}, "from_the_free_atom": {"r²SCAN": -5.99, "r²SCAN+rVV10": -6.1, "PBEsol": -5.64, "HSE06": -6.16, "DD-PBE0": -6.26}}, "references'_moments_μB": {"the_free_atom": 1.0}, "methods_agree_on": {"the_sign_from_its_crystal": true, "the_sign_from_the_free_atom": true}, "by_charge": {"+1": {"mean_from_its_crystal_eV": {"r²SCAN": -5.25, "r²SCAN+rVV10": -5.27, "PBEsol": -4.81}, "mean_from_the_free_atom_eV": {"r²SCAN": -5.99, "r²SCAN+rVV10": -6.1, "PBEsol": -5.64, "HSE06": -6.16, "DD-PBE0": -6.26}, "r²SCAN_lowest_sites": {"cell 1": {"from_its_crystal_eV": -5.25, "charge_correction_in_that_eV": 0.2, "film's_bonds_changed": "none", "neighbours_Å": "O 2.81, O 3.09, O 3.10, O 3.22, O 3.39", "guest's_Bader_charge_e": 0.95, "cell's_moment_μB": 0, "atoms_within_3.6_Å_of_the_guest_xyz": "O -1.66 1.12 1.97; O -2.82 0.97 -0.81; O -1.01 -2.87 -0.59; O 2.83 1.47 0.49; O 0.91 1.95 -2.63"}, "cell 2": {"from_its_crystal_eV": -5.25, "charge_correction_in_that_eV": 0.22, "film's_bonds_changed": {"broken": {"W–O": 1}}, "neighbours_Å": "O 2.90, O 2.90, O 2.98, O 3.10", "guest's_Bader_charge_e": 0.95, "cell's_moment_μB": 0, "atoms_within_3.6_Å_of_the_guest_xyz": "O 2.11 1.82 0.80; O -0.96 -2.68 0.54; O 1.52 -2.08 1.50; O 2.27 0.15 -2.11"}}}}, "charges_with_no_value": {"0": "In r²SCAN an electron lies in the film, away from the guest, in most or all of the cells."}, "run_times": ["the guest's starting places, by geometry alone, 2 runs: 6 to 8 s each on 4 vCPUs (AMD EPYC 9755).", "relaxations with a learned potential, and not DFT, 8 runs (109 atoms): 5 to 35 s each on one shared H100.", "relaxations at each charge, in r²SCAN at the searches' cutoff, in our DFT code, 2 runs (109 atoms): 48 to 65 s each on one H100.", "single points in r²SCAN, then r²SCAN+rVV10, then PBEsol, with the search for lower states, in our DFT code, 4 runs (108 to 109 atoms): 149 to 205 s each on 8 vCPUs (AMD EPYC, AMD EPYC 9755).", "single points in HSE06, then DD-PBE0, with the search for lower states, in our DFT code, 2 runs (108 atoms): 16 to 29 s each on one H200.", "single points in HSE06, then DD-PBE0, with the search for lower states, in our DFT code, 2 runs (109 atoms): 18 to 23 s each on one H100.", "relaxations of the film with the guest taken out, in r²SCAN at the searches' cutoff, in our DFT code, 2 runs (108 atoms): 69 to 109 s each on 4 vCPUs (AMD EPYC 9755).", "the free atom in r²SCAN, in our DFT code (1 atoms): 24 s on 8 vCPUs (AMD EPYC).", "the free atom in r²SCAN+rVV10, in our DFT code (1 atoms): 31 s on 8 vCPUs (AMD EPYC).", "the free atom in PBEsol, in our DFT code (1 atoms): 10 s on 8 vCPUs (AMD EPYC).", "the free atom in HSE06, in our DFT code (1 atoms): 27 s on 8 vCPUs (AMD EPYC).", "the free atom in DD-PBE0, in our DFT code (1 atoms): 55 s on 8 vCPUs (AMD EPYC 9755).", "the guest's own crystal, relaxed in r²SCAN, in our DFT code (1 atoms): 12 s on 8 vCPUs (AMD EPYC).", "the guest's own crystal, relaxed in r²SCAN+rVV10, in our DFT code (1 atoms): 15 s on 8 vCPUs (AMD EPYC).", "the guest's own crystal, relaxed in PBEsol, in our DFT code (1 atoms): 9 s on 8 vCPUs (AMD EPYC)."]}